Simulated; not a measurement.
{"formula": "BaAu2SbAs", "space_group": "P2_1/m", "property": "surface energy and work function", "of": {"face": "(0 1 0)", "termination": "BaAu2SbAs, with BaAu2SbAs at 2.38 Å beneath it as cut"}, "method": {"name": "r²SCAN+rVV10 on a slab", "program": "dft", "known_error": "In our r²SCAN tests, work functions were 0.2 eV too low on average and up to 0.7 (37 faces of 16 crystals), and five elements' mean surface energies within 21% of measurement; compounds' are untested."}, "notes": ["The surface stress is rough: in our test on one face of a metal, it went from 0.8 to 1.9 N/m with the mesh and the thickness.", "The cut breaks 11.7 Ba–Au (3.66 to 3.69 Å), 7.8 Ba–Sb (3.56 to 3.80 Å), 3.9 Au–As (2.64 Å), 3.9 Au–Sb (2.81 Å), 3.9 Ba–As (3.45 Å) and 1.9 Au–Au (3.01 Å) bonds per nm², for the two new faces together.", "The slab is bare and stoichiometric. A learned potential (PET-OMat) chose its cut and starting positions, from which r²SCAN+rVV10 relaxed it, with its middle held. A reconstruction may have been missed, and no other thickness was tried.", "The values leave out spin–orbit coupling."], "structure": {"cell": {"a": 4.886, "b": 4.757, "c": 10.537, "beta": 91.39}, "sites": [["Ba", "2e", 0.2377, 0.25, 0.2618], ["Au", "2e", 0.2527, 0.25, 0.6066], ["Au", "2e", 0.8121, 0.25, 0.0018], ["Sb", "2e", 0.3048, 0.25, 0.869], ["As", "2e", 0.7495, 0.25, 0.5012]], "relaxed_in": "r²SCAN+rVV10", "starting_structure": "a calculated one from the Open Quantum Materials Database", "slab": {"atoms": 30, "thickness_A": 14.3, "surface_cell": {"a": 4.89, "b": 10.54, "gamma": 91.4}}}, "values": {"surface_energy_J_per_m2": 0.78, "work_function_eV": 4.01, "tensile_surface_stress_averaged_over_directions_N_per_m": 1.8, "outer_atoms_move_out_from_slab_middle_A": {"Ba": -0.07, "Au": -0.13, "Sb": 0.2, "As": 0.09}}, "ground_state": {"method": "r²SCAN+rVV10", "program": "dft", "energy_above_hull_meV_per_atom": 0, "magnetic_order": "none"}, "run_times": {"this_property": ["The learned potential PET-OMat, first guess at the structure, which DFT may not use (10 atoms): 10 s on 4 vCPUs (Intel Xeon).", "The learned potential PET-OMat, screening and relaxations of candidate slabs, 4 runs (at most 112 atoms): from 35 s (1 face) to 4.0 min (14 faces) on 16 vCPUs, summing to 5.8 min.", "r²SCAN+rVV10 relaxation in a fixed cell, 4 runs (cell with vacuum): from 74 s (30 atoms, 32 k-points, 5 steps) to 2.5 min (30 atoms, 32 k-points, 7 steps) on 16 vCPUs (Intel Xeon), summing to 6.5 min.", "r²SCAN+rVV10 single point, 7 runs: from 32 s (10 atoms, 1,008 k-points) to 3.9 min (30 atoms, 72 k-points, cell with vacuum) on 16 vCPUs (Intel Xeon), summing to 13 min.", "Together these used 6.7 vCPU-hours.", "These runs were for 4 cuts of its faces together."]}}